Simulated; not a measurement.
{"formula": "Li2Se", "space_group": "Fm-3m", "property": "surface energy and band edges", "of": {"face": "(1 1 0)", "termination": "Li2Se, with Li2Se at 2.12 Å beneath it as cut"}, "method": {"name": "r²SCAN on a slab, with HSE06 for the band edges that are marked so", "program": "dft", "known_error": "In our tests on ten faces, ionisation energies were on average 0.4 eV off in HSE06 and 0.8 in r²SCAN, and up to 1.1 and 1.7 too low (MgO), and seven faces' affinities 0.3 and 0.4 eV off on average, and up to 0.9 and 1.2; the surface energy is untested."}, "notes": ["The cut breaks 15.8 Li–Se (2.59 Å) bonds per nm², for the two new faces together.", "The slab is bare and stoichiometric. A learned potential (PET-OMat) chose its cut and starting positions, from which r²SCAN relaxed it, with its middle held. A reconstruction may have been missed.", "The remaining notes are on the crystal's structure and ground state.", "The gap in r²SCAN is typically 20 to 30% too narrow, by our tests."], "caution": "The crystal's structure or ground state is in some doubt; see the notes after the results.", "structure": {"cell": {"a": 5.985}, "sites": [["Li", "8c", 0.25, 0.25, 0.25], ["Se", "4a", 0, 0, 0]], "relaxed_in": "r²SCAN", "starting_structure": "a measured one from the Crystallography Open Database", "slab": {"atoms": 30, "thickness_A": 21.2, "surface_cell": {"a": 4.23, "b": 5.98, "gamma": 90.0}}}, "values": {"surface_energy_J_per_m2": 0.49, "ionisation_energy_eV": 5.49, "electron_affinity_eV": 2.02, "ionisation_energy_hse06_eV": 5.8, "electron_affinity_hse06_eV": 1.98, "gap_at_face_eV": 3.48, "tensile_surface_stress_averaged_over_directions_N_per_m": 0.1, "outer_atoms_move_out_from_slab_middle_A": {"Li": -0.14, "Se": -0.03}}, "ground_state": {"method": "r²SCAN", "program": "dft", "energy_above_hull_meV_per_atom": 0, "magnetic_order": "none"}, "notes_on_the_results": {"notes": ["Another cut of this face gives 0.45 J/m².", "The remaining notes are on the crystal's structure and ground state.", "Learned potentials relaxed some other structures of this formula and put them higher, and DFT didn't calculate them, so one may still be lower."]}, "run_times": {"this_property": ["The learned potential PET-OMat, first guess at the structure, which DFT may not use (3 atoms): 8 s on 4 vCPUs (AMD EPYC).", "The learned potential PET-OMat, screening and relaxations of candidate slabs, 3 runs (at most 128 atoms): from 22 s (1 face) to 49 s (7 faces) on 16 vCPUs, summing to 1.9 min.", "r²SCAN relaxation in a fixed cell, 3 runs (cell with vacuum, 3 steps): from 7 s (15 atoms, 16 k-points) to 13 s (21 atoms, 12 k-points) on 4 vCPUs (AMD EPYC), summing to 29 s.", "r²SCAN relaxation in a fixed cell, 5 runs (cell with vacuum, 3 steps): from 11 s (30 atoms, 12 k-points) to 25 s (60 atoms, 8 k-points) on 16 vCPUs (AMD EPYC), summing to 82 s.", "r²SCAN single point, 12 runs: from 4 s (3 atoms, 175 k-points) to 24 s (30 atoms, 20 k-points, cell with vacuum) on 4 vCPUs (AMD EPYC), summing to 2.0 min.", "r²SCAN single point, 4 runs (cell with vacuum): from 9 s (30 atoms, 15 k-points) to 17 s (60 atoms, 10 k-points) on 16 vCPUs, summing to 52 s.", "r²SCAN single point with band energies, 4 runs (cell with vacuum): from 8 s (21 atoms, 25 k-points, bands at 16 k-points) to 51 s (60 atoms, 10 k-points, bands at 21 k-points) on 16 vCPUs (AMD EPYC), summing to 1.9 min.", "r²SCAN single point with band energies (3 atoms, 5×5×5 k-mesh, bands at 1 k-point): 3 s on 4 vCPUs (AMD EPYC).", "HSE06 single point with band energies (3 atoms, 5×5×5 k-mesh, bands at 2 k-points): 6 s on 16 vCPUs (AMD EPYC).", "HSE06 single point, 4 runs (cell with vacuum): from 11 s (21 atoms, 9 k-points) to 69 s (42 atoms, 6 k-points) on 16 vCPUs (AMD EPYC), summing to 2.2 min.", "Together these used 2.4 vCPU-hours.", "These runs were for 4 cuts of its faces together."]}}